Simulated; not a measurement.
{"formula": "NaPTeO5", "space_group": "P-1", "property": "Seebeck coefficient against doping and temperature", "of": {"carriers": "holes"}, "method": {"name": "Boltzmann equation at a constant relaxation time, on r²SCAN's bands with spin–orbit coupling", "program": "The DFT code and BoltzTraP2 26.3.1", "known_error": "In our only tests with gaps over 1 eV in r²SCAN, on three oxides and TiCoSb, whose gaps reach 2.2 eV, it fell short of all 14 measured coefficients, typically by a third."}, "notes": ["BoltzTraP2 interpolated the bands from 319 k-points that symmetry leaves distinct, and misses further points near the edges by about 1 meV.", "Each mass is that of one parabolic band with as many holes and the same conductivity or Seebeck coefficient.", "The values without an axis are for grains of all orientations side by side. In so low a symmetry the axes are the conductivity's principal ones, which are found anew at each doping and temperature.", "While one sign of carrier conducts, the coefficient depends on how the relaxation time changes with energy, and not on its length. The second set of values has scattering in proportion to the density of states, which in doped crystals missed measurements by more, nearly always falling short, and sometimes had the wrong sign.", "The highest power factor is sought among the dopings of 10¹⁷ to 10²¹ per cm³ that give the coefficient the carriers' own sign, and leave the Fermi level within 0.5 eV of the gap.", "Doping only moves the Fermi level in the static crystal's bands, which is crude at 10²¹ per cm³. Phonon drag and polarons are left out, and whether the crystal can be so doped or so heated isn't calculated.", "The remaining notes are on the crystal's structure and ground state.", "The gap in r²SCAN is typically 20 to 30% too narrow, by our tests."], "structure": {"cell": {"a": 5.637, "b": 6.529, "c": 6.834, "alpha": 103.14, "beta": 106.66, "gamma": 109.38}, "sites": [["Na", "2i", 0.1738, 0.3567, 0.1219], ["P", "2i", 0.1777, 0.3633, 0.6748], ["Te", "2i", 0.3804, 0.9443, 0.7448], ["O", "2i", 0.0396, 0.6419, 0.2397], ["O", "2i", 0.0508, 0.2121, 0.4253], ["O", "2i", 0.2612, 0.9326, 0.9795], ["O", "2i", 0.3739, 0.6099, 0.7012], ["O", "2i", 0.3769, 0.2755, 0.8015]], "relaxed_in": "r²SCAN", "starting_structure": "a calculated one from the Open Quantum Materials Database"}, "values": {"net_doping_per_cm3": [1e+18, 1e+19, 1e+20, 1e+21], "seebeck_coefficient_microvolt_per_K": {"300 K": [651, 454, 260, 89], "600 K": [727, 529, 331, 140], "900 K": [762, 564, 366, 169]}, "seebeck_coefficient_with_scattering_by_density_of_states_microvolt_per_K": {"300 K": [586, 389, 201, 63], "600 K": [684, 486, 290, 109], "900 K": [730, 531, 334, 142]}, "seebeck_coefficient_by_axis_microvolt_per_K": {"best conducting": {"300 K": [645, 447, 254, 80], "600 K": [716, 518, 320, 127], "900 K": [752, 553, 355, 159]}, "second": {"300 K": [636, 439, 249, 119], "600 K": [760, 562, 367, 177], "900 K": [796, 597, 399, 196]}, "third": {"300 K": [721, 522, 319, 82], "600 K": [727, 528, 328, 124], "900 K": [748, 550, 351, 153]}}, "conductivity_over_relaxation_time_1e18_per_ohm_m_s": {"300 K": [0.015, 0.15, 1.4, 11], "600 K": [0.011, 0.11, 1.1, 9.3], "900 K": [0.0086, 0.086, 0.85, 7.5]}, "conductivity_over_relaxation_time_by_axis_1e18_per_ohm_m_s": {"best conducting": {"300 K": [0.031, 0.31, 2.9, 22], "600 K": [0.021, 0.21, 2.1, 17], "900 K": [0.016, 0.16, 1.6, 13]}, "second": {"300 K": [0.009, 0.089, 0.84, 7.3], "600 K": [0.007, 0.07, 0.7, 7.1], "900 K": [0.0065, 0.065, 0.65, 6.4]}, "third": {"300 K": [0.0046, 0.046, 0.48, 4.6], "600 K": [0.0046, 0.046, 0.45, 3.7], "900 K": [0.0035, 0.035, 0.34, 2.9]}}, "fermi_level_below_the_valence_band_top_eV": {"300 K": [-0.13, -0.07, -0.01, 0.08], "600 K": [-0.33, -0.21, -0.09, 0.06], "900 K": [-0.54, -0.36, -0.18, 0.02]}, "conductivity_mass_in_electron_masses": {"300 K": [1.9, 1.9, 2.0, 2.5], "600 K": [2.6, 2.6, 2.6, 3.0], "900 K": [3.3, 3.3, 3.3, 3.7]}, "seebeck_mass_in_electron_masses": {"300 K": [3.4, 3.4, 3.4, 3.1], "600 K": [3.1, 3.1, 3.0, 2.8], "900 K": [2.7, 2.7, 2.6, 2.4]}, "highest_power_factor_over_relaxation_time_1e10_W_per_m_K2_s": {"300 K": 12, "600 K": 19, "900 K": 22}, "doping_at_that_power_factor_per_cm3": {"300 K": 3e+20, "600 K": 6e+20, "900 K": 8e+20}, "seebeck_coefficient_at_that_power_factor_microvolt_per_K": {"300 K": 164, "600 K": 183, "900 K": 188}, "gap_of_these_bands_eV": 4.23}, "ground_state": {"method": "r²SCAN", "program": "dft", "energy_above_hull_meV_per_atom": 0, "magnetic_order": "none"}, "notes_on_the_results": {"notes": ["The bands have a gap of 4.23 eV, against a gap of 4.28 eV without spin–orbit coupling.", "Within 0.3 eV of their top, the valence bands have maxima at the zone-boundary point k = (−0.5, 0.5, 0.5) (one valley). Here k is in the reciprocal axes of the conventional cell. Valleys with a barrier of under 15 meV between them count as one."]}, "run_times": {"this_property": ["r²SCAN+SOC single point with band energies, 2 runs (16 atoms, 48 k-points): 35 s (bands at 106 k-points) and 62 s (bands at 253 k-points) on 16 vCPUs (AMD EPYC).", "BoltzTraP2, band interpolation and Boltzmann transport (16 atoms, 9 bands, 319 irreducible k-points): 6 s on 4 vCPUs (AMD EPYC).", "BoltzTraP2, band interpolation and search for valleys (16 atoms, 9 bands, 319 irreducible k-points): 3 s on 4 vCPUs (AMD EPYC).", "Together these used 26 vCPU-minutes."]}}